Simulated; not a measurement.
{"formula": "ZrMnIr", "space_group": "Imma", "property": "surface energy and work function", "of": {"face": "(0 0 1)", "terminations": ["Zr, with 2 Ir at 0.93 Å and Zr at 1.85 Å beneath it as cut", "2 Mn, with Zr at 0.93 Å beneath it as cut"]}, "method": {"name": "r²SCAN on a slab", "program": "dft", "known_error": "In our r²SCAN tests on four faces of Fe and Ni, work functions were 0.25 to 1.0 eV too low, and Fe's mean surface energy matched measurement; other magnets' are untested."}, "notes": ["The slab was started in the crystal's magnetic order, and no other was tried at the face.", "The surface stress is rough: in our test on one face of a metal, it went from 0.8 to 1.9 N/m with the mesh and the thickness.", "The moments are sizes, for each element's outermost atoms, however deep those lie. Each is within a sphere whose radius is about 0.4 of its atom's shortest bond, so a change in that bond at the face changes the value by that alone.", "The cut breaks 22.1 Zr–Mn (2.99 to 3.09 Å), 14.8 Mn–Ir (2.59 Å), 14.8 Zr–Ir (3.00 to 3.03 Å) and 7.4 Zr–Zr (3.09 Å) bonds per nm², for the two new faces together.", "The slab's two sides differ, so its energy and stress are their means, and any pair of numbers is in the order of the terminations.", "The slab is bare and stoichiometric. A learned potential (PET-OMat) chose its cut and starting positions, from which r²SCAN relaxed it, with its middle held. A reconstruction may have been missed, and no other thickness was tried.", "The values leave out spin–orbit coupling.", "The remaining notes are on the crystal's structure and ground state.", "r²SCAN can give a metal moments that are too large, or that the real one lacks, and can choose the wrong order.", "r²SCAN's large moments on Mn made several metals' volumes over 5% too large in our tests."], "caution": "The crystal's structure or ground state is in some doubt; see the notes after the results.", "values": {"mean_surface_energy_J_per_m2": 2.31, "work_function_eV": [3.45, 3.82], "mean_tensile_surface_stress_averaged_over_directions_N_per_m": 2.1, "outer_atoms_move_out_from_slab_middle_A": [{"Zr": -0.22}, {"Mn": -0.05}], "moment_within_spheres_of_topmost_atoms_μB": [{"Mn": 3.11}, {"Mn": 3.76}], "their_moment_within_spheres_in_the_crystal_μB": [{"Mn": 3.17}, {"Mn": 3.17}]}, "structure": {"cell": {"a": 5.029, "b": 5.391, "c": 7.217}, "sites": [["Zr", "4e", 0, 0.25, 0.6259], ["Mn", "4c", 0.25, 0.25, 0.25], ["Ir", "4a", 0, 0, 0]], "relaxed_in": "r²SCAN", "starting_structure": "a calculated one from the Alexandria database", "slab": {"atoms": 48, "thickness_A": 14.4, "surface_cell": {"a": 5.39, "b": 10.06, "gamma": 90.0}}}, "ground_state": {"method": "r²SCAN", "program": "dft", "energy_above_hull_meV_per_atom": 0, "magnetic_order": "antiferromagnetic"}, "notes_on_the_results": {"notes": ["Another cut of this face gives 2.33 J/m², as the mean of its two sides.", "The remaining notes are on the crystal's structure and ground state.", "In its magnetic order, a distortion shifts atoms by up to 0.03 Å, which is averaged out in the structure that is given."]}, "run_times": {"this_property": ["The learned potential PET-OMat, first guess at the structure, which DFT may not use (24 atoms): 12 s on 4 vCPUs (Intel Xeon).", "The learned potential PET-OMat, screening and relaxations of candidate slabs, 3 runs (at most 96 atoms): from 49 s (1 face) to 2.9 min (8 faces) on 16 vCPUs (AMD EPYC), summing to 5.6 min.", "r²SCAN relaxation in a fixed cell, 5 runs (spin-polarised, cell with vacuum): from 4.0 min (48 atoms, 28 k-points, 5 steps) to 20 min (48 atoms, 35 k-points, 9 steps) on 16 vCPUs, summing to 49 min.", "r²SCAN relaxation in a fixed cell (72 atoms, 16 k-points, spin-polarised, cell with vacuum, 8 steps): 16 s on one H100 GPU.", "r²SCAN relaxation in a fixed cell (96 atoms, 20 k-points, spin-polarised, cell with vacuum, 8 steps): 43 min on 32 vCPUs (Intel Xeon).", "r²SCAN single point, 7 runs (spin-polarised): from 2.5 min (24 atoms, 576 k-points) to 14 min (48 atoms, 66 k-points, cell with vacuum) on 16 vCPUs, summing to 41 min.", "r²SCAN single point, 3 runs (spin-polarised): from 7 s (24 atoms, 594 k-points) to 12 s (48 atoms, 77 k-points, cell with vacuum) on one H100 GPU, summing to 30 s.", "r²SCAN single point (96 atoms, 42 k-points, spin-polarised, cell with vacuum): 25 min on 32 vCPUs (Intel Xeon).", "Together these used 62 vCPU-hours and 46 s of an H100.", "These runs were for 7 cuts of its faces together."]}}